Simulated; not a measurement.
{"material": "In₀.₃₁₂₅Ga₀.₆₈₇₅P/Ge on GaAs(110)", "family": "junctions between semiconductors of different families", "design": {"substrate": "GaAs", "face": "110", "first": "In0.3125Ga0.6875P", "second": "Ge"}, "junction": "In₀.₃₁₂₅Ga₀.₆₈₇₅P/Ge on GaAs(110)", "substrate": "GaAs", "face": "110", "method": "VASP. Each layer is strained to the substrate's lattice and relaxed in r²SCAN+rVV10. Its band edges are HSE06's, plus the shift that spin–orbit coupling gives the valence edge in r²SCAN. A superlattice of the two, relaxed in r²SCAN, lines them up. An alloy's conduction edge is the centre of its lowest unfolded valley. Its valence edge comes from the centre of its cell's three top levels, split again by the standard three-band formula, with its parents' calculated splitting under this strain and the cell's own strength of spin–orbit coupling.", "check_against_measurements": {"summary": "Against 14 measured junctions between families, the barrier for holes missed by 0.38 eV on average and by up to 0.75. Ten have germanium or its tin alloy as one side, six of them from one laboratory, and all ten steps came out too large in size. Only two join a III–V to a II–VI, and both came out about 0.2 eV too small. The other two, with silicon and copper chloride, came out 0.6 eV too small, and silicon-rich layers were left out of these rules after that was seen. Ten were measured on (001), where the offset depends on the interface's make-up, and all were calculated on (110). Barriers for electrons missed by 0.34 on average, their changes were no better than predicting none, and the gaps weren't scored.", "properties": {"barrier for holes": {"bar": "missed, with values 0.38 eV off on average against a bar of 0.34, though its error in a change is 0.17 where predicting no change has 0.49", "least_change_taken_as_resolved": "0.65 eV"}}, "failed": {"barrier for electrons": "an error in a change of 0.34 eV, against a bar of 0.17 and 0.33 for predicting no change"}}, "limits": "The atoms are at rest and the interfaces abrupt. Each layer is taken as coherent and uniform, whether or not it could be grown so. This method's gaps are mostly too small, by up to about 0.3 eV in cubic III–V compounds, 0.5 in cubic II–VI ones and 0.9 in ZnO, so it can close a narrow gap that is really open. Real interfaces between families mix and dope each other, which is left out. Against the centre of the top levels in cells of 256 atoms, in r²SCAN without spin–orbit coupling, an alloy's valence edge was mostly within 0.04 eV, but up to 0.12 too low in alloys of very unlike anions, whose highest, partly localised level lay up to 0.18 above it. The small cell also mixes the valleys, so the conduction edge can lie 0.3 eV above the cell's lowest level, and is then uncertain by about 0.1.", "definition": "A barrier is the step in energy that a carrier meets in passing from the first layer into the second, as the mean of the superlattice's two interfaces. For electrons it is the second layer's conduction edge less the first's, and for holes the first layer's valence edge less the second's.", "barriers_eV": {"HSE06": {"electrons": -0.248, "holes": -0.877}, "HSE06 with spin–orbit coupling": {"electrons": -0.248, "holes": -0.965}}, "alignment_as_calculated": "of type I, with both carriers in the second layer, though its smaller barrier is near enough to zero for the method's error to change the type", "first_layer": {"material": "In0.3125Ga0.6875P", "cell": "one special quasirandom structure of 32 atoms", "unstrained_a_by_Vegards_law_A": 5.576, "mean_strain_in_plane_percent": 1.35, "strain_along_growth_axis_percent": -0.78, "mean_tensile_stress_in_plane_GPa": 2.2, "mean_bond_lengths_A": {"Ga–P": 2.389, "In–P": 2.527}, "band_gap_eV": {"HSE06": 1.932, "HSE06 with spin–orbit coupling": 1.924}, "HSE06_valleys_above_conduction_edge_eV": {"Γ": [0.0], "L": [0.15, 0.13, 0.32, 0.31], "X": [0.26, 0.26, 0.22], "Δ": [0.25, 0.25, 0.22]}, "splitting_of_top_two_valence_bands_from_its_parents_under_this_strain_eV": 0.122, "small_cells_own_highest_level_above_the_valence_edge_eV": 0.019, "structure_before_relaxing": {"cell_A": [[7.992, 0.0, 0.0], [0.0, 11.302, 0.0], [0.0, 0.0, 7.823]], "symbols": ["In", "P", "Ga", "P", "In", "P", "In", "P", "Ga", "P", "In", "P", "Ga", "P", "Ga", "P", "In", "P", "Ga", "P", "Ga", "P", "Ga", "P", "Ga", "P", "Ga", "P", "Ga", "P", "Ga", "P"], "positions_A": [[0.0, 0.0, 0.978], [0.0, 1.413, 2.934], [1.998, 2.826, 2.934], [1.998, 4.238, 0.978], [0.0, 0.0, 4.889], [0.0, 1.413, 6.845], [1.998, 2.826, 6.845], [1.998, 4.238, 4.889], [0.0, 5.651, 0.978], [0.0, 7.064, 2.934], [1.998, 8.476, 2.934], [1.998, 9.889, 0.978], [0.0, 5.651, 4.889], [0.0, 7.064, 6.845], [1.998, 8.476, 6.845], [1.998, 9.889, 4.889], [3.996, 0.0, 0.978], [3.996, 1.413, 2.934], [5.994, 2.826, 2.934], [5.994, 4.238, 0.978], [3.996, 0.0, 4.889], [3.996, 1.413, 6.845], [5.994, 2.826, 6.845], [5.994, 4.238, 4.889], [3.996, 5.651, 0.978], [3.996, 7.064, 2.934], [5.994, 8.476, 2.934], [5.994, 9.889, 0.978], [3.996, 5.651, 4.889], [3.996, 7.064, 6.845], [5.994, 8.476, 6.845], [5.994, 9.889, 4.889]]}, "structure_after_relaxing": {"cell_A": [[7.992, 0.0, 0.0], [0.0, 11.302, 0.0], [0.0, 0.0, 7.824]], "symbols": ["In", "P", "Ga", "P", "In", "P", "In", "P", "Ga", "P", "In", "P", "Ga", "P", "Ga", "P", "In", "P", "Ga", "P", "Ga", "P", "Ga", "P", "Ga", "P", "Ga", "P", "Ga", "P", "Ga", "P"], "positions_A": [[-0.04, -0.011, 0.988], [0.005, 1.605, 2.936], [2.014, 2.915, 2.952], [2.008, 4.358, 1.065], [-0.03, -0.011, 4.882], [-0.109, 1.535, 6.848], [2.02, 2.886, 6.833], [1.999, 4.38, 4.806], [-0.037, 5.646, 0.976], [-0.108, 6.984, 2.947], [2.012, 8.386, 2.955], [1.994, 9.806, 0.884], [-0.034, 5.643, 4.89], [-0.0, 7.043, 6.828], [2.016, 8.403, 6.823], [2.1, 9.902, 4.979], [4.031, -0.015, 0.987], [3.996, 1.513, 3.024], [5.98, 2.899, 2.95], [5.974, 4.251, 0.963], [4.038, -0.002, 4.888], [4.11, 1.441, 6.757], [5.976, 2.891, 6.83], [5.99, 4.272, 4.905], [4.024, 5.642, 0.976], [4.101, 6.96, 2.936], [5.975, 8.38, 2.951], [5.992, 9.692, 0.991], [4.027, 5.642, 4.891], [3.995, 7.02, 6.842], [5.976, 8.387, 6.827], [5.904, 9.785, 4.873]]}}, "second_layer": {"material": "Ge", "cell": "four atoms", "unstrained_a_by_Vegards_law_A": 5.65, "mean_strain_in_plane_percent": 0.02, "strain_along_growth_axis_percent": 0.04, "mean_tensile_stress_in_plane_GPa": -0.0, "mean_bond_lengths_A": {"Ge–Ge": 2.447}, "band_gap_eV": {"HSE06": 0.806, "HSE06 with spin–orbit coupling": 0.711}, "HSE06_valleys_above_conduction_edge_eV": {"L": [0.0, 0.0, -0.0, -0.0], "Γ": [0.08], "Δ": [0.24, 0.24, 0.24], "X": [0.44, 0.44, 0.44]}, "r2SCAN_splitting_of_top_two_valence_bands_eV": 0.002, "structure_before_relaxing": {"cell_A": [[3.996, 0.0, 0.0], [0.0, 5.651, 0.0], [0.0, 0.0, 3.995]], "symbols": ["Ge", "Ge", "Ge", "Ge"], "positions_A": [[0.0, 0.0, 0.999], [0.0, 1.413, 2.996], [1.998, 2.826, 2.996], [1.998, 4.238, 0.999]]}, "structure_after_relaxing": {"cell_A": [[3.996, 0.0, 0.0], [0.0, 5.651, 0.0], [0.0, 0.0, 3.997]], "symbols": ["Ge", "Ge", "Ge", "Ge"], "positions_A": [[0.0, 0.0, 0.999], [-0.0, 1.413, 2.998], [1.998, 2.826, 2.998], [1.998, 4.238, 0.999]]}}, "superlattice_before_relaxing": {"cell_A": [[7.992, 0.0, 0.0], [0.0, 11.302, 0.0], [0.0, 0.0, 31.635]], "symbols": ["In", "P", "Ga", "P", "In", "P", "In", "P", "Ga", "P", "In", "P", "Ga", "P", "Ga", "P", "In", "P", "Ga", "P", "Ga", "P", "Ga", "P", "Ga", "P", "Ga", "P", "Ga", "P", "Ga", "P", "In", "P", "Ga", "P", "In", "P", "In", "P", "Ga", "P", "In", "P", "Ga", "P", "Ga", "P", "In", "P", "Ga", "P", "Ga", "P", "Ga", "P", "Ga", "P", "Ga", "P", "Ga", "P", "Ga", "P", "Ge", "Ge", "Ge", "Ge", "Ge", "Ge", "Ge", "Ge", "Ge", "Ge", "Ge", "Ge", "Ge", "Ge", "Ge", "Ge", "Ge", "Ge", "Ge", "Ge", "Ge", "Ge", "Ge", "Ge", "Ge", "Ge", "Ge", "Ge", "Ge", "Ge", "Ge", "Ge", "Ge", "Ge", "Ge", "Ge", "Ge", "Ge", "Ge", "Ge", "Ge", "Ge", "Ge", "Ge", "Ge", "Ge", "Ge", "Ge", "Ge", "Ge", "Ge", "Ge", "Ge", "Ge", "Ge", "Ge", "Ge", "Ge", "Ge", "Ge", "Ge", "Ge", "Ge", "Ge"], "positions_A": [[7.952, 11.291, 0.988], [0.005, 1.605, 2.936], [2.014, 2.915, 2.952], [2.008, 4.358, 1.065], [7.962, 11.291, 4.882], [7.883, 1.535, 6.848], [2.02, 2.886, 6.833], [1.999, 4.38, 4.806], [7.955, 5.646, 0.976], [7.884, 6.984, 2.947], [2.012, 8.386, 2.955], [1.994, 9.806, 0.884], [7.958, 5.643, 4.89], [7.992, 7.043, 6.828], [2.016, 8.403, 6.823], [2.1, 9.902, 4.979], [4.031, 11.287, 0.987], [3.996, 1.513, 3.024], [5.98, 2.899, 2.95], [5.974, 4.251, 0.963], [4.038, 11.3, 4.888], [4.11, 1.441, 6.757], [5.976, 2.891, 6.83], [5.99, 4.272, 4.905], [4.024, 5.642, 0.976], [4.101, 6.96, 2.936], [5.975, 8.38, 2.951], [5.992, 9.692, 0.991], [4.027, 5.642, 4.891], [3.995, 7.02, 6.842], [5.976, 8.387, 6.827], [5.904, 9.785, 4.873], [7.952, 11.291, 8.812], [0.005, 1.605, 10.76], [2.014, 2.915, 10.776], [2.008, 4.358, 8.889], [7.962, 11.291, 12.706], [7.883, 1.535, 14.672], [2.02, 2.886, 14.657], [1.999, 4.38, 12.63], [7.955, 5.646, 8.8], [7.884, 6.984, 10.771], [2.012, 8.386, 10.779], [1.994, 9.806, 8.708], [7.958, 5.643, 12.714], [7.992, 7.043, 14.652], [2.016, 8.403, 14.647], [2.1, 9.902, 12.803], [4.031, 11.287, 8.811], [3.996, 1.513, 10.848], [5.98, 2.899, 10.774], [5.974, 4.251, 8.787], [4.038, 11.3, 12.712], [4.11, 1.441, 14.581], [5.976, 2.891, 14.654], [5.99, 4.272, 12.729], [4.024, 5.642, 8.8], [4.101, 6.96, 10.76], [5.975, 8.38, 10.775], [5.992, 9.692, 8.815], [4.027, 5.642, 12.715], [3.995, 7.02, 14.666], [5.976, 8.387, 14.651], [5.904, 9.785, 12.697], [0.0, 0.0, 16.647], [0.0, 1.413, 18.646], [1.998, 2.826, 18.646], [1.998, 4.238, 16.647], [0.0, 0.0, 20.644], [0.0, 1.413, 22.643], [1.998, 2.826, 22.643], [1.998, 4.238, 20.644], [0.0, 0.0, 24.641], [0.0, 1.413, 26.639], [1.998, 2.826, 26.639], [1.998, 4.238, 24.641], [0.0, 0.0, 28.638], [0.0, 1.413, 30.636], [1.998, 2.826, 30.636], [1.998, 4.238, 28.638], [0.0, 5.651, 16.647], [0.0, 7.064, 18.646], [1.998, 8.477, 18.646], [1.998, 9.889, 16.647], [0.0, 5.651, 20.644], [0.0, 7.064, 22.643], [1.998, 8.477, 22.643], [1.998, 9.889, 20.644], [0.0, 5.651, 24.641], [0.0, 7.064, 26.639], [1.998, 8.477, 26.639], [1.998, 9.889, 24.641], [0.0, 5.651, 28.638], [0.0, 7.064, 30.636], [1.998, 8.477, 30.636], [1.998, 9.889, 28.638], [3.996, 0.0, 16.647], [3.996, 1.413, 18.646], [5.994, 2.826, 18.646], [5.994, 4.238, 16.647], [3.996, 0.0, 20.644], [3.996, 1.413, 22.643], [5.994, 2.826, 22.643], [5.994, 4.238, 20.644], [3.996, 0.0, 24.641], [3.996, 1.413, 26.639], [5.994, 2.826, 26.639], [5.994, 4.238, 24.641], [3.996, 0.0, 28.638], [3.996, 1.413, 30.636], [5.994, 2.826, 30.636], [5.994, 4.238, 28.638], [3.996, 5.651, 16.647], [3.996, 7.064, 18.646], [5.994, 8.477, 18.646], [5.994, 9.889, 16.647], [3.996, 5.651, 20.644], [3.996, 7.064, 22.643], [5.994, 8.477, 22.643], [5.994, 9.889, 20.644], [3.996, 5.651, 24.641], [3.996, 7.064, 26.639], [5.994, 8.477, 26.639], [5.994, 9.889, 24.641], [3.996, 5.651, 28.638], [3.996, 7.064, 30.636], [5.994, 8.477, 30.636], [5.994, 9.889, 28.638]]}, "superlattice_after_relaxing": {"cell_A": [[7.992, 0.0, 0.0], [0.0, 11.302, 0.0], [0.0, 0.0, 31.635]], "symbols": ["In", "P", "Ga", "P", "In", "P", "In", "P", "Ga", "P", "In", "P", "Ga", "P", "Ga", "P", "In", "P", "Ga", "P", "Ga", "P", "Ga", "P", "Ga", "P", "Ga", "P", "Ga", "P", "Ga", "P", "In", "P", "Ga", "P", "In", "P", "In", "P", "Ga", "P", "In", "P", "Ga", "P", "Ga", "P", "In", "P", "Ga", "P", "Ga", "P", "Ga", "P", "Ga", "P", "Ga", "P", "Ga", "P", "Ga", "P", "Ge", "Ge", "Ge", "Ge", "Ge", "Ge", "Ge", "Ge", "Ge", "Ge", "Ge", "Ge", "Ge", "Ge", "Ge", "Ge", "Ge", "Ge", "Ge", "Ge", "Ge", "Ge", "Ge", "Ge", "Ge", "Ge", "Ge", "Ge", "Ge", "Ge", "Ge", "Ge", "Ge", "Ge", "Ge", "Ge", "Ge", "Ge", "Ge", "Ge", "Ge", "Ge", "Ge", "Ge", "Ge", "Ge", "Ge", "Ge", "Ge", "Ge", "Ge", "Ge", "Ge", "Ge", "Ge", "Ge", "Ge", "Ge", "Ge", "Ge", "Ge", "Ge", "Ge", "Ge"], "positions_A": [[7.963, 11.258, 0.951], [0.005, 1.489, 2.964], [2.017, 2.779, 2.94], [2.006, 4.187, 1.003], [7.963, 11.162, 4.899], [7.886, 1.408, 6.869], [2.023, 2.762, 6.814], [2.001, 4.267, 4.785], [7.974, 5.537, 1.006], [7.892, 6.857, 2.982], [2.017, 8.256, 2.959], [1.996, 9.752, 0.929], [7.962, 5.529, 4.922], [7.997, 6.929, 6.851], [2.02, 8.288, 6.832], [2.103, 9.779, 4.982], [4.02, 11.26, 0.994], [3.999, 1.398, 3.082], [5.981, 2.769, 2.976], [5.986, 4.16, 1.004], [4.041, 11.175, 4.923], [4.115, 1.32, 6.789], [5.982, 2.77, 6.837], [5.994, 4.16, 4.919], [4.012, 5.534, 0.976], [4.096, 6.822, 2.958], [5.974, 8.245, 2.954], [5.991, 9.666, 1.056], [4.029, 5.526, 4.919], [3.998, 6.906, 6.864], [5.981, 8.269, 6.831], [5.904, 9.658, 4.876], [7.956, 11.179, 8.849], [0.008, 1.5, 10.802], [2.016, 2.812, 10.772], [2.011, 4.236, 8.873], [7.963, 11.174, 12.744], [7.895, 1.373, 14.766], [2.027, 2.766, 14.675], [2.001, 4.253, 12.635], [7.962, 5.526, 8.81], [7.886, 6.857, 10.782], [2.015, 8.259, 10.776], [1.997, 9.692, 8.716], [7.959, 5.52, 12.731], [7.994, 7.03, 14.604], [2.02, 8.391, 14.674], [2.103, 9.802, 12.775], [4.032, 11.175, 8.851], [4.0, 1.416, 10.883], [5.986, 2.793, 10.774], [5.981, 4.135, 8.787], [4.041, 11.177, 12.726], [4.102, 1.281, 14.639], [5.975, 2.762, 14.684], [5.996, 4.132, 12.74], [4.026, 5.52, 8.811], [4.104, 6.831, 10.776], [5.978, 8.253, 10.753], [5.995, 9.578, 8.81], [4.032, 5.515, 12.739], [3.999, 7.001, 14.633], [5.979, 8.387, 14.634], [5.905, 9.686, 12.638], [-0.021, 0.034, 16.677], [-0.004, 1.53, 18.625], [1.994, 2.956, 18.658], [2.005, 4.381, 16.683], [-0.0, 0.131, 20.632], [-0.004, 1.543, 22.623], [1.995, 2.952, 22.664], [1.996, 4.346, 20.663], [-0.006, 0.118, 24.602], [-0.004, 1.516, 26.598], [1.995, 2.931, 26.656], [1.995, 4.359, 24.664], [-0.002, 0.125, 28.598], [-0.011, 1.548, 30.565], [1.996, 2.946, 30.622], [1.996, 4.381, 28.636], [-0.019, 5.755, 16.612], [-0.009, 7.195, 18.61], [1.992, 8.612, 18.643], [1.996, 9.924, 16.588], [-0.001, 5.761, 20.605], [-0.004, 7.175, 22.613], [1.995, 8.591, 22.635], [1.993, 10.013, 20.644], [-0.005, 5.774, 24.627], [-0.002, 7.2, 26.62], [1.994, 8.613, 26.637], [1.994, 10.011, 24.628], [-0.001, 5.788, 28.611], [-0.002, 7.056, 30.695], [1.993, 8.483, 30.608], [1.993, 10.0, 28.66], [4.016, 0.029, 16.628], [3.996, 1.534, 18.588], [5.994, 2.958, 18.624], [5.982, 4.306, 16.583], [3.99, 0.13, 20.606], [3.992, 1.539, 22.611], [5.989, 2.953, 22.641], [5.99, 4.352, 20.634], [3.993, 0.118, 24.601], [3.993, 1.513, 26.606], [5.989, 2.932, 26.648], [5.988, 4.357, 24.649], [3.992, 0.123, 28.616], [4.002, 1.546, 30.591], [5.992, 2.952, 30.603], [5.989, 4.392, 28.624], [4.013, 5.761, 16.647], [4.0, 7.209, 18.627], [5.995, 8.61, 18.662], [5.995, 9.889, 16.59], [3.99, 5.764, 20.611], [3.993, 7.176, 22.617], [5.99, 8.593, 22.643], [5.992, 10.023, 20.653], [3.993, 5.775, 24.628], [3.991, 7.202, 26.618], [5.99, 8.61, 26.664], [5.99, 10.007, 24.646], [3.99, 5.79, 28.607], [3.993, 7.065, 30.685], [5.994, 8.481, 30.658], [5.992, 10.003, 28.695]]}, "run_times": ["r²SCAN+rVV10 relaxation of a strained layer in VASP, 2 runs (4 to 32 atoms): 121 to 1,006 s each on 16 vCPUs (AMD EPYC).", "r²SCAN and HSE06 levels of a strained layer in VASP, 2 runs (4 to 32 atoms): 413 to 2,065 s each on 16 vCPUs (AMD EPYC).", "r²SCAN levels of a strained layer, without and with spin–orbit coupling, in VASP, 2 runs (4 to 32 atoms): 45 to 454 s each on 16 vCPUs (AMD EPYC).", "r²SCAN relaxation of the superlattice in VASP (128 atoms): 3,084 s on 60 vCPUs (AMD EPYC)."]}